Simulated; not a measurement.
{"formula": "C14H32Br6P2Se", "space_group": "P-1", "property": "orbital make-up of the electronic states", "method": {"name": "r²SCAN+rVV10, with Löwdin's projections of the states", "program": "our DFT code", "known_error": "In our tests on 61 crystals, our DFT code and VASP agreed within 0.05 eV on a centre and 1 point on a share nine times in ten, but another choice of orbitals often changes a share by 10 to 60% of itself, and typically moves a centre by 0.1 eV, or by 0.3 for an early metal's d and 0.7 for a metal's p."}, "notes": ["Our DFT code projects the states on free atoms' orbitals, made orthogonal by Löwdin's method, and our own script averages over energy, so counts and shares are approximate.", "A shell's centre is the mean energy of the middle 80% of its filled states, over all its element's atoms, and its marks are the means around their 10% and 90% points. Its count includes its share of the bonds, so a formally empty shell has one too.", "Energies are from the valence-band top, and states are counted down to −12 eV, or −17 for C 2p, P 3p, Se 4p and Br 4p. A shell may have gaps between its marks, so its centre is a mean and needn't be a level. Weight in a distant band can pull a mark far out, and the centre too.", "The shares of the highest filled and the lowest empty state are means over any states that are degenerate with them. Those within 0.3 eV can differ, since a flatter band nearby can outweigh that state.", "The rest of the states lies in shells that aren't named, such as most elements' outer s, or in no orbital, as between the atoms.", "These states are calculated without spin–orbit coupling, which would split Br 4p and Se 4p.", "The remaining notes are on the crystal's structure and ground state.", "In a crystal of molecules, the gap in r²SCAN+rVV10 was typically 35 to 45% narrower than by G₀W₀ in our tests."], "structure": {"cell": {"a": 7.817, "b": 8.636, "c": 9.919, "alpha": 109.51, "beta": 91.34, "gamma": 103.74}, "sites": [["C", "2i", 0.0884, 0.3095, 0.6487], ["C", "2i", 0.2873, 0.3627, 0.6376], ["C", "2i", 0.3174, 0.975, 0.6263], ["C", "2i", 0.3248, 0.1101, 0.7738], ["C", "2i", 0.3484, 0.5476, 0.6454], ["C", "2i", 0.4146, 0.4765, 0.9501], ["C", "2i", 0.4249, 0.0777, 0.8912], ["H", "2i", 0.0203, 0.3354, 0.5643], ["H", "2i", 0.0393, 0.1745, 0.6322], ["H", "2i", 0.0559, 0.3836, 0.7531], ["H", "2i", 0.1891, 0.1106, 0.8012], ["H", "2i", 0.2361, 0.8546, 0.629], ["H", "2i", 0.2579, 0.0012, 0.5382], ["H", "2i", 0.2913, 0.5551, 0.547], ["H", "2i", 0.3173, 0.2793, 0.5353], ["H", "2i", 0.299, 0.6309, 0.7363], ["H", "2i", 0.2982, 0.4182, 0.9933], ["H", "2i", 0.3638, 0.948, 0.8861], ["H", "2i", 0.3867, 0.588, 0.9346], ["H", "2i", 0.4121, 0.1606, 0.9989], ["H", "2i", 0.4501, 0.9605, 0.6042], ["H", "2i", 0.4353, 0.9108, 0.1244], ["H", "2i", 0.4923, 0.5947, 0.6535], ["P", "2i", 0.4117, 0.3222, 0.7726], ["Se", "1a", 0, 0, 0], ["Br", "2i", 0.0538, 0.7063, 0.9741], ["Br", "2i", 0.1664, 0.1269, 0.2614], ["Br", "2i", 0.3189, 0.6493, 0.2807]], "relaxed_in": "r²SCAN+rVV10", "starting_structure": "a measured one from the Crystallography Open Database"}, "values": {"filled_shells": {"C 2p": {"electrons_per_atom": 3.3, "centre_eV": null, "lower_mark_eV": null, "upper_mark_eV": -3.9}, "H 1s": {"electrons_per_atom": 0.6, "centre_eV": -5.79, "lower_mark_eV": -9.7, "upper_mark_eV": -4.0}, "P 3p": {"electrons_per_atom": 2.6, "centre_eV": null, "lower_mark_eV": null, "upper_mark_eV": -3.8}, "Se 4p": {"electrons_per_atom": 3.8, "centre_eV": -2.71, "lower_mark_eV": null, "upper_mark_eV": 0.0}, "Br 4p": {"electrons_per_atom": 5.3, "centre_eV": -2.45, "lower_mark_eV": -5.3, "upper_mark_eV": -1.0}}, "shares_within_0.3_eV_of_the_valence_band_top_percent": {"Se 4p": 59, "Br 4p": 37, "C 2p": 1, "H 1s": 1, "the rest": 2}, "shares_within_0.3_eV_of_the_conduction_band_bottom_percent": {"Se 4p": 35, "Br 4p": 35, "P 3p": 12, "H 1s": 3, "C 2p": 3, "the rest": 11}, "shares_of_the_highest_filled_state_percent": {"Se 4p": 59, "Br 4p": 38, "C 2p": 1, "H 1s": 1, "the rest": 1}, "shares_of_the_lowest_empty_state_percent": {"Se 4p": 35, "Br 4p": 33, "P 3p": 14, "H 1s": 4, "C 2p": 4, "the rest": 12}}, "ground_state": {"method": "r²SCAN+rVV10", "program": "our DFT code", "energy_above_hull_meV_per_atom": 25, "magnetic_order": "none"}, "notes_on_the_results": {"notes": ["Part of C 2p lies far down, among the s bands, which pull its lower mark down to −10.4 eV, and can pull its centre too, which comes out at −6.04 eV, so neither is given as a value.", "Part of P 3p lies far down, among the s bands, which pull its lower mark down to −16.3 eV, and can pull its centre too, which comes out at −8.13 eV, so neither is given as a value.", "Part of Se 4p lies far down, among the s bands, which pull its lower mark down to −7.0 eV, so that isn't given as a value."]}, "run_times": {"this_property": ["Our DFT code, r²SCAN+rVV10 single point with density of states (55 atoms, 48 k-points, 336-point k-mesh for the density of states): 1.8 min on 16 vCPUs (AMD EPYC)."]}}